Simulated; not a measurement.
{"formula": "Sc3Ir2Cu", "space_group": "P4/mmm", "property": "relaxed structure and formation energy", "method": {"name": "r²SCAN", "program": "our DFT code", "known_error": "On alloys and other crystals with few anions or none in our tests, it missed measured formation enthalpies by 0.05 eV per atom and volumes by 1.5% on average. Its competing phases and elements may have used any of our builds. Put on one zero, their energies agreed within 0.13 meV per atom in nine of ten, but about one magnetic run in fifty ended in another state."}, "notes": ["A learned potential took the relaxation's first steps, and DFT finished it. No distortion of lower symmetry was looked for, except any that an order of spins or orbitals brings, so the crystal may be unstable against one.", "The values with spin–orbit coupling rest on a further run, with no atom moved. All the others leave it out. In our tests on six compounds, our DFT code and VASP differed by 0.01 eV per atom on average in the coupling's effect on the formation energy.", "The hull is built from a list of measured and predicted phases of these elements, in the same method. Most of those were relaxed by a learned potential and then loosely by DFT, which in a few left the potential's cell as it was.", "In our tests the cohesive energies of 22 transition metals missed by 0.4 eV per atom on average, and a compound carries its elements' errors in proportion.", "The states at the Fermi level are averaged over about 0.1 eV.", "A label such as Sc1 counts that element's sites, in the structure's order.", "The formation energy is relative to hcp Sc (ferromagnetic in r²SCAN, unlike the real metal; the moments lower that metal by about 40 meV per Sc atom), fcc Ir and fcc Cu."], "values": {"formation_energy_eV_per_atom": -0.852, "energy_above_hull_meV_per_atom": 16, "cohesive_energy_eV_per_atom": 5.89, "band_gap_eV": 0.0, "states_at_fermi_level_per_eV_per_atom": 0.4, "unenhanced_sommerfeld_coefficient_mJ_per_K2_per_mol_of_atoms": 0.94, "density_g_per_cm3": 9.64, "volume_Å3_per_atom": 16.73, "magnetic_order": "none", "formation_energy_with_spin_orbit_eV_per_atom": -0.84, "band_gap_with_spin_orbit_eV": 0.0, "states_at_fermi_level_with_spin_orbit_per_eV_per_atom": 0.4, "dimensions_of_bonding": 3, "is_polar": false, "nearest_neighbours_Å": {"Sc–Ir": 2.77, "Sc–Cu": 2.81}, "neighbours": {"Sc1": "8 Ir at 2.80 Å and 6 Sc (4 at 3.17 and 2 at 3.29 Å)", "Sc2": "4 Ir at 2.77 Å, 4 Cu at 2.81 Å and 6 Sc (4 at 3.17, 1 at 3.29 and 1 at 3.39 Å)", "Ir": "8 Sc (4 at 2.77 and 4 at 2.80 Å) and 4 Ir at 3.17 Å", "Cu": "8 Sc at 2.81 Å and 4 Cu at 3.17 Å"}, "shortest_distances_of_other_pairs_Å": {"Ir–Cu": 3.32}, "lowest_mixture_of_other_formulas": [{"formula": "Sc6Ir5Cu", "space_group": "Immm", "share_of_atoms": 0.5, "formation_energy_eV_per_atom": -0.995, "structure_is_by_analogy": true}, {"formula": "Sc2IrCu", "space_group": "Fm-3m", "share_of_atoms": 0.5, "formation_energy_eV_per_atom": -0.741, "structure_is_from": "the Materials Project"}], "energy_above_that_mixture_meV_per_atom": 16}, "structure": {"cell": {"a": 3.173, "c": 9.969}, "sites": [["Sc", "1a", 0, 0, 0], ["Sc", "2g", 0, 0, 0.33], ["Ir", "2h", 0.5, 0.5, 0.1672], ["Cu", "1d", 0.5, 0.5, 0.5]], "relaxed_in": "r²SCAN", "before_relaxation": {"source": "a calculated one from the Alexandria database", "space_group": "P4/mmm", "cell": {"a": 3.18, "c": 10.098}, "sites": [["Sc", "1a", 0, 0, 0], ["Sc", "2g", 0, 0, 0.3314], ["Ir", "2h", 0.5, 0.5, 0.1675], ["Cu", "1d", 0.5, 0.5, 0.5]]}}, "notes_on_the_results": {"notes": ["Another structure of this formula, one from Alexandria in space group Cmmm, lies 1 meV per atom below the crystal, which counts as a tie, and has nearly the same volume.", "No lower state came from starting with parallel spins."]}, "run_times": {"relaxation_and_ground_state": ["The learned potential PET-MAD, first guess at the structure, which DFT may not use (6 atoms): 12 s on 4 vCPUs (AMD EPYC).", "Our DFT code, r²SCAN single point, 5 runs (6 atoms): from 8 s (324 k-points, light settings) to 12 s (864 k-points) on 4 vCPUs, summing to 53 s.", "Our DFT code, r²SCAN relaxation (6 atoms, 392 k-points, 5 steps): 15 s on 4 vCPUs (Intel Xeon).", "Our DFT code, r²SCAN relaxation (6 atoms, 864 k-points, 6 steps): 6 s on 16 vCPUs (AMD EPYC).", "Our DFT code, r²SCAN single point with band energies (6 atoms, 432 k-points, bands at 207 k-points): 22 s on 4 vCPUs (Intel Xeon).", "Our DFT code, r²SCAN single point with density of states (6 atoms, 243 k-points, 1,944-point k-mesh for the density of states): 14 s on 4 vCPUs (AMD EPYC).", "Our DFT code, r²SCAN+SOC single point with density of states (6 atoms, 243 k-points, 1,944-point k-mesh for the density of states): 10 s on 16 vCPUs (AMD EPYC).", "Together these used 12 vCPU-minutes."]}}